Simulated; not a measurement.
{"formula": "K3TaPo4", "space_group": "I-43m", "property": "relaxed structure and formation energy", "method": {"name": "r²SCAN+rVV10", "program": "our DFT code", "known_error": "On compounds with a large volume per atom in our tests, it missed measured formation enthalpies by 0.06 eV per atom and volumes by 1.7% on average."}, "notes": ["One compound that might be among its lowest competing phases, Ta₂₁Po₁₃ (structure by analogy, space group P6mm, with 136 atoms in its primitive cell), went uncalculated, so the energy above the hull may be too low.", "A learned potential took the relaxation's first steps, and DFT finished it. No distortion of lower symmetry was looked for, except any that an order of spins or orbitals brings, so the crystal may be unstable against one.", "The values with spin–orbit coupling rest on a further run, with no atom moved. All the others leave it out. In our tests on six compounds, our DFT code and VASP differed by 0.01 eV per atom on average in the coupling's effect on the formation energy.", "The hull is built from a list of measured and predicted phases of these elements, in the same method. Most of those were relaxed by a learned potential and then loosely by DFT, which in a few left the potential's cell as it was.", "In our tests the cohesive energies of 22 transition metals missed by 0.4 eV per atom on average, and a compound carries its elements' errors in proportion.", "Without spin–orbit coupling, which lowers free atoms of Tl, Pb, Bi and Po, the cohesive energy is too high.", "The density takes Po's mass number as 209.", "The formation energy is relative to bcc K, bcc Ta and simple cubic Po.", "Our list of phases has no other structure of this formula, so none was compared.", "Nearly all the compounds of Po from which the hull is built are copies of like elements' compounds, so a missing competing phase is likelier than usual.", "Polonium has no stable isotope, so this crystal is radioactive.", "Its two gaps alone don't show whether spin–orbit coupling has inverted the bands.", "Without spin–orbit coupling, the gap in r²SCAN+rVV10 of a compound of Pb, Bi or Po can be far wider than the real one, as it is in PbTe and Bi₂Te₃.", "With spin–orbit coupling a gap in r²SCAN+rVV10 is usually too narrow, unless the bands are inverted, so it needn't be nearer the real one than the gap without."], "caution": "Some of these results are doubtful; see the notes after them.", "structure": {"cell": {"a": 8.615}, "sites": [["K", "6b", 0, 0.5, 0.5], ["Ta", "2a", 0, 0, 0], ["Po", "8c", 0.1819, 0.1819, 0.1819]], "relaxed_in": "r²SCAN+rVV10", "before_relaxation": {"source": "a guess, made by putting other elements into another crystal's structure, with its cell estimated from like compounds, by learned potentials and a fit to DFT's volumes", "space_group": "I-43m", "cell": {"a": 8.616}, "sites": [["K", "6b", 0, 0.5, 0.5], ["Ta", "2a", 0, 0, 0], ["Po", "8c", 0.1824, 0.1824, 0.1824]]}}, "values": {"formation_energy_eV_per_atom": -0.675, "energy_above_hull_meV_per_atom": 19, "cohesive_energy_eV_per_atom": 3.29, "band_gap_eV": 1.18, "gap_is_direct": true, "least_direct_gap_eV": 1.18, "density_g_per_cm3": 5.89, "volume_Å3_per_atom": 39.96, "magnetic_order": "none", "formation_energy_with_spin_orbit_eV_per_atom": -0.604, "band_gap_with_spin_orbit_eV": 0.71, "least_direct_gap_with_spin_orbit_eV": 0.71, "dimensions_of_bonding": 3, "is_polar": false, "nearest_neighbours_Å": {"Ta–Po": 2.71, "K–Po": 3.52}, "neighbours": {"K": "8 Po (4 at 3.52 and 4 at 4.18 Å), 4 K at 4.31 Å and 2 Ta at 4.31 Å", "Ta": "4 Po at 2.71 Å [tetrahedron]", "Po": "1 Ta at 2.71 Å and 6 K (3 at 3.52 and 3 at 4.18 Å)"}, "lowest_mixture_of_other_formulas": [{"formula": "K2Po3", "space_group": "Pnma", "share_of_atoms": 0.625, "formation_energy_eV_per_atom": -0.755, "structure_is_by_analogy": true}, {"formula": "KPo", "space_group": "Pbam", "share_of_atoms": 0.25, "formation_energy_eV_per_atom": -0.887, "structure_is_by_analogy": true}, {"formula": "Ta", "space_group": "P-42_1m", "share_of_atoms": 0.125, "formation_energy_eV_per_atom": -0.005, "lies_below_the_elements_reference": true, "structure_is_from": "the Materials Project"}], "energy_above_that_mixture_meV_per_atom": 19}, "notes_on_the_results": {"notes": ["The relaxed crystal is itself among the listed phases, one built by analogy with a form of K₃TaTe₄.", "No moments survive from a start with parallel spins.", "The band gap is direct, at H."]}, "run_times": {"relaxation_and_ground_state": ["The learned potential PET-MAD, first guess at the structure, which DFT may not use (8 atoms): 12 s on 4 vCPUs (Intel Xeon).", "Our DFT code, r²SCAN+rVV10 single point, 2 runs (8 atoms, 3×3×3 k-mesh): 17 s and 45 s (spin-polarised) on 4 vCPUs (Intel Xeon).", "Our DFT code, r²SCAN+rVV10 relaxation, 2 runs (8 atoms): 1.7 min (5×5×5 k-mesh, 5 steps) and 1.9 min (3×3×3 k-mesh, 9 steps) on 4 vCPUs (Intel Xeon).", "Our DFT code, r²SCAN+rVV10 single point with band energies, 2 runs (8 atoms, 3×3×3 k-mesh): 20 s (bands at 2 k-points) and 64 s (bands at 20 k-points) on 4 vCPUs (Intel Xeon).", "Our DFT code, r²SCAN+rVV10+SOC single point with band energies, 2 runs (8 atoms, 3×3×3 k-mesh): 19 s (bands at 8 k-points) and 1.8 min (with a search for the band edges over many further k-points) on 16 vCPUs.", "Together these used 59 vCPU-minutes."]}}